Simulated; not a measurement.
{"formula": "CsRb2Br3", "space_group": "P-3m1", "property": "relaxed structure and formation energy", "method": {"name": "r²SCAN+rVV10", "program": "dft"}, "notes": ["A learned potential took the relaxation's first steps, and DFT finished it. No distortion of lower symmetry was looked for, except any that an order of spins or orbitals brings, so the crystal may be unstable against one.", "The hull is built from a list of measured and predicted phases of these elements, in the same method. Most of those were relaxed by a learned potential and then loosely by DFT, which in a few left the potential's cell as it was.", "A label such as Br1 counts that element's sites, in the structure's order.", "The formation energy is relative to bcc Cs, bcc Rb and solid Br₂.", "The gap of a halide in r²SCAN+rVV10 is typically 25 to 35% too narrow, by our tests."], "values": {"formation_energy_eV_per_atom": -1.991, "energy_above_hull_meV_per_atom": 19, "cohesive_energy_eV_per_atom": 3.14, "band_gap_eV": 4.84, "gap_is_direct": true, "least_direct_gap_eV": 4.84, "density_g_per_cm3": 3.55, "volume_Å3_per_atom": 42.32, "magnetic_order": "none", "dimensions_of_bonding": 3, "is_polar": false, "nearest_neighbours_Å": {"Rb–Br": 3.43, "Cs–Br": 3.59}, "neighbours": {"Cs": "6 Br at 3.59 Å [CsBr₆ octahedron, angles 87 to 93°]", "Rb": "6 Br (3 at 3.43 and 3 at 3.44 Å) [RbBr₆ octahedron]", "Br1": "6 Rb at 3.44 Å", "Br2": "3 Rb at 3.43 Å and 3 Cs at 3.59 Å"}, "lowest_mixture_of_other_formulas": [{"formula": "RbBr", "space_group": "Pm-3m", "share_of_atoms": 0.667, "formation_energy_eV_per_atom": -1.985, "structure_is_from": "the Materials Project"}, {"formula": "CsBr", "space_group": "Pm-3m", "share_of_atoms": 0.333, "formation_energy_eV_per_atom": -2.06, "structure_is_from": "the Materials Project"}], "energy_above_that_mixture_meV_per_atom": 19}, "structure": {"cell": {"a": 4.917, "c": 12.129}, "sites": [["Cs", "1a", 0, 0, 0], ["Rb", "2d", "1/3", "2/3", 0.3403], ["Br", "1b", 0, 0, 0.5], ["Br", "2d", "1/3", "2/3", 0.8191]], "relaxed_in": "r²SCAN+rVV10", "before_relaxation": {"source": "a calculated one from the Open Quantum Materials Database", "space_group": "P-3m1", "cell": {"a": 4.957, "c": 12.336}, "sites": [["Cs", "1a", 0, 0, 0], ["Rb", "2d", "1/3", "2/3", 0.3392], ["Br", "1b", 0, 0, 0.5], ["Br", "2d", "1/3", "2/3", 0.8214]]}}, "notes_on_the_results": {"notes": ["The RbBr in the mixture lies 3 meV per atom below its usual form, which is in space group Fm-3m (COD 9009737).", "An estimate puts this formula's other structure higher. It rests on a stored DFT result in the DFT code's r²SCAN, shifted by a fit to the scale of the DFT code's r²SCAN+rVV10. Only the shift depends on a structure that a learned potential relaxed. The nearest is in space group Immm, and is estimated to lie about 65 meV per atom higher.", "The relaxed crystal is itself among the listed phases, one from OQMD.", "No moments survive from a start with parallel spins.", "The band gap is direct, at Γ."], "on_the_method": {"known_error": "On compounds with a large volume per atom in our tests, it missed measured formation enthalpies by 0.06 eV per atom and volumes by 1.7% on average. Its competing phases and elements may have used any of our builds. Put on one zero, their energies agreed within 0.13 meV per atom in nine of ten, but about one magnetic run in fifty ended in another state."}}, "run_times": {"relaxation_and_ground_state": ["The learned potential PET-MAD, first guess at the structure, which DFT may not use (6 atoms): 9 s on 4 vCPUs (Intel Xeon).", "r²SCAN+rVV10 single point (6 atoms, 50 k-points, spin-polarised): 5 s on 4 vCPUs (AMD EPYC).", "r²SCAN+rVV10 relaxation (6 atoms, 50 k-points, 5 steps): 8 s on 4 vCPUs (AMD EPYC).", "r²SCAN+rVV10 relaxation (6 atoms, 144 k-points, 2 steps): 6 s on 16 vCPUs (AMD EPYC).", "r²SCAN+rVV10 single point with band energies, 2 runs (6 atoms, 50 k-points): 6 s (bands at 3 k-points) and 11 s (bands at 51 k-points) on 4 vCPUs (AMD EPYC).", "Together these used 4.2 vCPU-minutes."]}}